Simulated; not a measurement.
{"formula": "La2NiIr4Sn3", "space_group": "P-4m2", "property": "orbital make-up of the electronic states", "method": {"name": "r²SCAN, with Löwdin's projections of the states", "program": "our DFT code", "known_error": "In our tests on 61 crystals, our DFT code and VASP agreed within 0.05 eV on a centre and 1 point on a share nine times in ten, but another choice of orbitals often changes a share by 10 to 60% of itself, and typically moves a centre by 0.1 eV, or by 0.3 for an early metal's d and 0.7 for a metal's p."}, "notes": ["Our DFT code projects the states on free atoms' orbitals, made orthogonal by Löwdin's method, and our own script averages over energy, so counts and shares are approximate.", "A shell's centre is the mean energy of the middle 80% of its filled states, over all its element's atoms, and its marks are the means around their 10% and 90% points. Its count includes its share of the bonds, so a formally empty shell has one too.", "Energies are from the Fermi level, and states are counted down to −12 eV, or −17 for La 5d, Sn 5s and Sn 5p. A shell may have gaps between its marks, so its centre is a mean and needn't be a level. Weight in a distant band can pull a mark far out, and the centre too.", "Densities of states are of both spins, and are converged to about 5%, except beside narrow peaks and in dips. Those at the Fermi level are averaged over about 0.1 eV, so beside a steep edge they take in its tail.", "The rest of the states lies in shells that aren't named, such as most elements' outer s, or in no orbital, as between the atoms. Most metals' empty p shells aren't projected on, so their neighbours' counts and shares take in part of that weight.", "The d shell of La is wide enough to take in part of the neighbours' states, so its weight in the filled states and at the Fermi level can be too high.", "The f shell of La is empty in the free atom, so its count is mixed in from other states, and its weight in the filled states and at the Fermi level depends much on the projection.", "These states are calculated without spin–orbit coupling, which would split Ir 5d and Sn 5p.", "The remaining notes are on the crystal's structure and ground state.", "r²SCAN can give a metal moments that are too large, or that the real one lacks, and can choose the wrong order."], "caution": "The crystal's structure or ground state is in some doubt; see the notes after the results.", "values": {"filled_shells": {"La 5d": {"electrons_per_atom": 2.1, "centre_eV": -2.62, "lower_mark_eV": -6.8, "upper_mark_eV": -0.4}, "La 4f": {"electrons_per_atom": 0.2, "centre_eV": -1.84, "lower_mark_eV": -4.3, "upper_mark_eV": -0.3}, "Ni 3d": {"electrons_per_atom": 8.8, "centre_eV": -1.63, "lower_mark_eV": -3.2, "upper_mark_eV": -0.5}, "Ir 5d": {"electrons_per_atom": 8.2, "centre_eV": -2.58, "lower_mark_eV": -4.4, "upper_mark_eV": -1.0}, "Sn 5s": {"electrons_per_atom": 1.3, "centre_eV": -8.24, "lower_mark_eV": -9.4, "upper_mark_eV": -3.4}, "Sn 5p": {"electrons_per_atom": 2.7, "centre_eV": -3.57, "lower_mark_eV": -5.4, "upper_mark_eV": -0.9}}, "states_at_the_fermi_level_per_eV_per_atom": 0.52, "mean_states_per_eV_per_atom_in_ranges_from_the_fermi_level": {"−1.5 to 0 eV": 0.98, "−0.3 to 0 eV": 0.57, "0 to 0.3 eV": 0.62, "0 to 1.5 eV": 0.6}, "shares_at_the_fermi_level_percent": {"Ir 5d": 31, "Ni 3d": 20, "La 5d": 18, "Sn 5p": 16, "Sn 5s": 3, "La 4f": 3, "the rest": 9}, "states_at_the_fermi_level_per_eV_per_atom_of_its_element": {"La 5d": 0.48, "La 4f": 0.078, "Ni 3d": 1.05, "Ir 5d": 0.4, "Sn 5s": 0.058, "Sn 5p": 0.28}}, "structure": {"cell": {"a": 4.355, "c": 10.992}, "sites": [["La", "2g", 0, 0.5, 0.2418], ["Ni", "1a", 0, 0, 0], ["Ir", "1c", 0.5, 0.5, 0.5], ["Ir", "1d", 0, 0, 0.5], ["Ir", "2g", 0, 0.5, 0.8698], ["Sn", "1b", 0.5, 0.5, 0], ["Sn", "2g", 0, 0.5, 0.6321]], "relaxed_in": "r²SCAN", "starting_structure": "a calculated one from the Alexandria database"}, "ground_state": {"method": "r²SCAN", "program": "our DFT code", "energy_above_hull_meV_per_atom": 88, "magnetic_order": "antiferromagnetic", "kind_of_order_is_decided_in_this_method": false}, "notes_on_the_results": {"notes": ["Within 1.5 eV of the Fermi level the density of states, per eV and atom and averaged over about 0.1 eV, is highest (1.33) at −0.65 eV. Within 1.5 eV of the Fermi level it is lowest (0.45) at +0.60 eV.", "The remaining notes are on the crystal's structure and ground state.", "The magnetic order is undecided, since the lowest states are too close to rank with confidence."]}, "run_times": {"this_property": ["Our DFT code, r²SCAN single point with density of states (20 atoms, 192 k-points, 675-point k-mesh for the density of states, spin-polarised): 5.0 min on 16 vCPUs (Intel Xeon)."]}}